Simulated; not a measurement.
{"formula": "GaF3", "space_group": "R-3c", "property": "spin–orbit splittings at the band edges", "method": {"name": "r²SCAN with spin–orbit coupling", "program": "dft", "known_error": "In our tests on 11 semiconductors with no atom heavier than tellurium, r²SCAN's split-off energies were typically 5% under the measured ones (in Carrier and Wei, arXiv:cond-mat/0403409), while its gaps are usually too narrow, and its spin splittings have had only one test against measurement (Sakano et al., arXiv:1205.3005)."}, "notes": ["The bands, and so the gap, were made self-consistent with spin–orbit coupling, with no atom moved.", "The crystal has an inversion, which with time reversal keeps every level twofold, so no band's spins are split.", "Coordinates of k are in the reciprocal axes of the conventional cell.", "The remaining notes are on the crystal's structure and ground state.", "The gap of a halide in r²SCAN is typically 25 to 35% too narrow, by our tests."], "structure": {"cell": {"a": 4.937, "c": 13.103}, "sites": [["Ga", "6b", 0, 0, 0], ["F", "18e", 0.3807, 0, 0.25]], "relaxed_in": "r²SCAN", "starting_structure": "a measured one from the Crystallography Open Database"}, "values": {"r²SCAN_gap_without_the_coupling_eV": 6.22, "r²SCAN_gap_with_the_coupling_eV": 6.22, "valence_top_at": "near k = (0.11, 0.11, 0)", "conduction_bottom_at": "Γ", "valence_spin_splitting_meV": 0, "valence_spin_splitting_coefficient_α_eV_Å": 0, "conduction_spin_splitting_meV": 0, "conduction_spin_splitting_coefficient_α_eV_Å": 0}, "measured": ["Measured: band gap 9.8 eV.", "Measured: band gap 9.6 eV (rhombohedral)."], "ground_state": {"method": "r²SCAN", "program": "dft", "energy_above_hull_meV_per_atom": 0, "magnetic_order": "none"}, "notes_on_the_results": {"notes": ["Without the coupling, neither edge is a threefold level that lies clear of the other bands, so no split-off energy is given."]}, "run_times": {"this_property": ["r²SCAN+SOC single point with band energies (8 atoms, 100 k-points, with a search for the band edges): 26 s on 16 vCPUs (Intel Xeon)."]}}